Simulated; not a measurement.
{"film": "amorphous Nb₂O₅", "gas": "H₂", "method": "Plane-wave PAW DFT in VASP 6.6.1, at Γ, in fixed periodic cells with one neutral molecule or atom of the gas. The learned potential PET-MAD-S 1.6, with D3, proposed the sites and paths, and chose the optimiser's steps. Any structure here was then relaxed on r²SCAN+rVV10's own forces, with a cutoff of 400 eV and VASP's standard PAW datasets for most non-metals. Those settings also gave the vibrations, and leave multiple bonds such as N₂'s about 1% too long. Energies are single points at those structures, with more accurate datasets and a cutoff of 600 eV, in r²SCAN+rVV10, rev-vdW-DF2, PBE0-D3(BJ) and r²SCAN. The last lacks long-range dispersion, and any of them may prefer another site or path than the first's. Spin is assumed to be absent. Energies have no zero-point or thermal term, unless they say so.", "cells": "The film is modelled by 6 periodic cells, with no surface, which were chosen from 8 for a low energy and a wide gap. First the learned potential PET-MAD-S 1.6 quenched them from the melt at a median of about 60 K/ps, with springs to keep hot anions from pairing. r²SCAN, in an earlier build of our DFT code, then aged each by keeping whichever of over 100 local disturbances lowered it, and r²SCAN+rVV10 relaxed it to zero stress. This case tried 5 of them, with their atoms relaxed again in VASP.", "check_against_measurements": "This case has no verdict of its own. r²SCAN+rVV10's medians, with zero-point energy, were compared with measurements by marks that were set beforehand. For He, Ne, H₂, O₂, Ar and N₂ in plain, melt-quenched amorphous SiO₂ they're 0.07 eV from silica glass's heats of solution on average, and five bind too strongly. That passes the mark of 0.1 eV, but is 64% of their mean size, so it shows little more than that they're small. SiO₂ of ordinary density that was built by bond switching does the same.", "known_errors": "These are in r²SCAN+rVV10, with percentages of the values' mean size. A case's cells scatter by 0.12 eV (33%) on average, as a standard deviation, so a median of five is itself rough. In cells of 22 films, nearly all of light elements, eight k-points, relaxing at the final settings, or single points in a second code (our DFT code) each moved the value by at most 0.006 eV (under 2%) on average, as did eight copies of the cell with one molecule, in the learned potential. A harder search from another seed found a site more than 0.05 eV lower in 1 of 30 cells, by 0.38 eV (57% of that one).", "film_alone": {"atoms_in_a_cell": {"Nb": 30, "O": 75}, "density_g_per_cm3": 4.39, "median_gap_at_Γ_eV": {"r²SCAN+rVV10": 3.18, "rev-vdW-DF2": 2.82, "PBE0-D3(BJ)": 4.95, "r²SCAN": 3.19}}, "definitions": "A cell's energy of solution is that of moving one molecule or atom from the vacuum to the lowest site found in that cell, and is negative where it binds. The gas has to stay whole, with no new covalent bond, though it may bind to a metal's ion, and H₂O, NH₃, HF and H₂ to any cation. The potential relaxed it from dozens of starts in each cell, and r²SCAN+rVV10 from the lowest few of those. A real film also has rare sites that cells so small lack, which could hold the first of a gas more tightly. The gas's vibrations are harmonic, with the film held. One whose force constant is negative or under 0.05 eV/Å² is listed as soft, and is raised to that wherever it's used. The film's strain energy is that of its atoms as they stand, with the gas taken away, minus the relaxed film's. Two of the film's atoms count as bonded up to 0.33 Å beyond their covalent radii's sum, but not a metal to a metal, Si or Ge, nor two cations that only share an edge. A bond is listed as broken or made only if their distance also changes by more than 0.5 Å.", "cells_with_a_value": 5, "free_gas_in_r²SCAN+rVV10": {"bonds_Å": [0.742], "wavenumbers_per_cm": [4400]}, "median_energy_of_solution_eV": {"r²SCAN+rVV10": -0.16, "rev-vdW-DF2": -0.1, "PBE0-D3(BJ)": -0.2, "r²SCAN": -0.05}, "methods_with_dispersion_agree": {"on_the_sign": true, "spread_eV": 0.1, "as_a_percent_of_r²SCAN+rVV10's": 62}, "r²SCAN+rVV10's_median_with_the_gas's_zero-point_energy_eV": -0.05, "by_cell": {"cell 1": {"energy_above_the_free_gas_eV": {"r²SCAN+rVV10": -0.14, "rev-vdW-DF2": -0.1, "PBE0-D3(BJ)": -0.16, "r²SCAN": -0.02}, "r²SCAN+rVV10": {"zero-point_energy_above_the_free_gas's_eV": 0.09, "gas's_wavenumbers_per_cm": [220, 250, 300, 370, 410, 4340], "gas's_bonds_Å": [0.747], "nearest_contacts_Å": "H···O 2.54, H···O 2.62, H···O 2.64, H···O 2.67, H···O 2.72, H···O 2.75", "gas's_Bader_charge": 0.0, "from_its_centre_to_the_untouched_film's_nearest_atom_Å": 2.79, "film's_largest_move_Å": "O 0.05", "film's_strain_energy_eV": 0.01, "film's_bonds_changed": "none", "gas's_atoms_from_its_centre_Å": "H 0.37 -0.02 0.07; H -0.37 0.02 -0.07", "film's_atoms_within_4_Å_of_that_centre": "O -1.91 1.50 -1.45; O 1.02 -2.66 -0.13; O -1.42 0.95 2.30; O 2.24 1.81 0.44; O -2.86 -0.50 0.55; O 0.05 -1.72 2.46; O 2.89 -0.54 -0.63; O 0.97 1.56 -2.46; O -0.14 3.11 -0.16; Nb 1.52 2.75 -1.03; Nb -1.00 1.14 -3.06; O -0.89 -0.71 -3.27; O -1.64 -3.00 0.76; Nb 2.33 -2.22 -1.40; Nb 0.01 -3.32 1.35; O 1.38 -1.75 -2.87; Nb -0.63 -0.50 3.64; O -2.34 -2.46 -1.66; O 0.92 0.62 3.66; Nb -3.18 0.46 2.11"}}, "cell 2": {"energy_above_the_free_gas_eV": {"r²SCAN+rVV10": -0.07, "rev-vdW-DF2": -0.02, "PBE0-D3(BJ)": -0.08, "r²SCAN": 0.06}, "r²SCAN+rVV10": {"zero-point_energy_above_the_free_gas's_eV": 0.09, "gas's_wavenumbers_per_cm": [210, 230, 280, 340, 420, 4350], "gas's_bonds_Å": [0.746], "nearest_contacts_Å": "H···O 2.38, H···O 2.48, H···O 2.70, H···O 2.76, H···O 2.86, H···O 2.89", "gas's_Bader_charge": 0.0, "from_its_centre_to_the_untouched_film's_nearest_atom_Å": 2.59, "film's_largest_move_Å": "O 0.07", "film's_strain_energy_eV": 0.02, "film's_bonds_changed": "none", "gas's_atoms_from_its_centre_Å": "H 0.29 0.24 0.01; H -0.29 -0.24 -0.01", "film's_atoms_within_4_Å_of_that_centre": "O -0.60 -2.42 0.89; O 0.61 2.42 1.15; O -0.24 1.28 -2.49; O 2.12 -1.99 0.18; O -2.05 1.35 1.58; O -2.54 -0.42 -1.49; O 2.28 -0.22 -2.17; Nb 0.98 -2.58 1.73; O 1.09 -1.15 2.93; O -1.54 2.91 -0.82; Nb 1.69 1.63 -2.50; O 2.32 2.34 -0.98; Nb -1.27 2.99 1.15; O -2.41 -1.25 2.18; Nb -1.38 -0.39 -3.18; O 3.45 0.98 1.06; Nb 3.15 -1.61 -1.29; O -1.18 -2.34 -2.78; Nb 2.50 2.65 1.14"}}, "cell 3": {"energy_above_the_free_gas_eV": {"r²SCAN+rVV10": -0.17, "rev-vdW-DF2": -0.11, "PBE0-D3(BJ)": -0.2, "r²SCAN": -0.06}, "r²SCAN+rVV10": {"zero-point_energy_above_the_free_gas's_eV": 0.12, "gas's_wavenumbers_per_cm": [190, 290, 350, 560, 720, 4240], "gas's_bonds_Å": [0.754], "nearest_contacts_Å": "H···Nb 2.46, H···O 2.49, H···O 2.50, H···O 2.58, H···O 2.59, H···O 2.61", "gas's_Bader_charge": 0.02, "from_its_centre_to_the_untouched_film's_nearest_atom_Å": 2.46, "film's_largest_move_Å": "O 0.14", "film's_strain_energy_eV": 0.04, "film's_bonds_changed": "none", "gas's_atoms_from_its_centre_Å": "H -0.24 -0.11 0.27; H 0.24 0.11 -0.27", "film's_atoms_within_4_Å_of_that_centre": "Nb 1.88 -0.08 1.57; O -1.62 -0.90 -1.78; O 0.41 0.41 2.62; O 2.17 1.56 0.63; O -2.71 -0.20 0.58; O 2.61 -1.04 -0.04; O 1.34 -0.52 -2.55; O 1.30 -2.12 1.79; O -2.28 2.44 -0.35; Nb -0.52 -0.87 -3.32; Nb -3.39 -0.69 -1.10; O -0.51 1.25 -3.38; O -2.12 2.06 2.38; Nb 3.04 -1.07 -2.06; Nb 2.31 -3.06 0.22; O 0.45 -3.81 0.18; Nb -3.37 1.64 0.91; Nb -1.00 1.36 3.62"}}, "cell 4": {"energy_above_the_free_gas_eV": {"r²SCAN+rVV10": -0.16, "rev-vdW-DF2": -0.1, "PBE0-D3(BJ)": -0.21, "r²SCAN": -0.05}, "r²SCAN+rVV10": {"zero-point_energy_above_the_free_gas's_eV": 0.12, "gas's_wavenumbers_per_cm": [230, 280, 350, 470, 710, 4220], "gas's_bonds_Å": [0.754], "nearest_contacts_Å": "H···O 2.16, H···O 2.52, H···Nb 2.54, H···O 2.60, H···O 2.62, H···O 2.71", "gas's_Bader_charge": 0.02, "from_its_centre_to_the_untouched_film's_nearest_atom_Å": 2.43, "film's_largest_move_Å": "O 0.11", "film's_strain_energy_eV": 0.05, "film's_bonds_changed": "none", "gas's_atoms_from_its_centre_Å": "H -0.02 0.24 -0.29; H 0.02 -0.24 0.29", "film's_atoms_within_4_Å_of_that_centre": "Nb 1.79 1.48 0.98; O -0.29 -1.13 2.24; O 2.32 1.00 -0.79; O 0.30 2.67 0.55; O -2.25 0.87 -1.52; O 2.10 -0.01 2.01; O -1.91 -2.24 0.30; O 1.04 -1.80 -2.52; O 0.73 1.90 2.82; Nb -1.50 -2.52 2.10; Nb 0.80 -0.07 3.60; O -1.81 -1.71 -2.83; O -3.60 0.26 1.21"}}, "cell 5": {"energy_above_the_free_gas_eV": {"r²SCAN+rVV10": -0.2, "rev-vdW-DF2": -0.17, "PBE0-D3(BJ)": -0.21, "r²SCAN": -0.1}, "r²SCAN+rVV10": {"zero-point_energy_above_the_free_gas's_eV": 0.1, "gas's_wavenumbers_per_cm": [170, 230, 280, 360, 680, 4230], "gas's_bonds_Å": [0.754], "nearest_contacts_Å": "H···O 2.45, H···Nb 2.55, H···O 2.61, H···O 2.69, H···O 2.70, H···O 2.91", "gas's_Bader_charge": 0.02, "from_its_centre_to_the_untouched_film's_nearest_atom_Å": 2.62, "film's_largest_move_Å": "O 0.07", "film's_strain_energy_eV": 0.03, "film's_bonds_changed": "none", "gas's_atoms_from_its_centre_Å": "H 0.27 0.23 0.13; H -0.27 -0.23 -0.13", "film's_atoms_within_4_Å_of_that_centre": "Nb 0.39 -1.89 1.68; O -1.13 -0.88 2.36; O 2.08 -1.56 1.01; O 1.33 2.25 1.01; O -0.80 -2.72 0.43; O 0.25 0.78 -3.07; O -2.99 -1.27 -0.19; O -2.23 -0.50 -2.86; O 0.95 -1.03 3.50"}}}, "run_times": ["r²SCAN+rVV10 relaxation and vibrations of the free gas, in VASP (2 atoms): 198 s on 16 vCPUs (AMD EPYC).", "single points in r²SCAN+rVV10, then rev-vdW-DF2, then r²SCAN, then PBE0-D3(BJ), in VASP, 16 runs (2 to 107 atoms): 162 to 6,690 s each on 16 vCPUs (AMD EPYC, Intel Xeon).", "r²SCAN+rVV10 relaxation of the film alone, in VASP, 8 runs (105 atoms): 779 to 1,860 s each on 16 vCPUs (AMD EPYC, Intel Xeon).", "the search for sites and paths with the learned potential PET-MAD-S 1.6, 5 runs (107 atoms): 2,210 to 7,195 s each on 16 vCPUs (AMD EPYC, Intel Xeon).", "r²SCAN+rVV10 relaxation of the gas at a site, in VASP, 20 runs (107 atoms): 375 to 3,341 s each on 16 vCPUs (AMD EPYC, Intel Xeon).", "r²SCAN+rVV10 search for the saddle at a top, in VASP, 14 runs (107 atoms): 654 to 4,147 s each on 16 vCPUs (AMD EPYC, Intel Xeon).", "r²SCAN+rVV10 relaxations from both sides of the highest top, in VASP, 5 runs (107 atoms): 2,429 to 3,388 s each on 16 vCPUs (AMD EPYC, Intel Xeon).", "single points in r²SCAN+rVV10, in VASP, 10 runs (105 atoms): 338 to 736 s each on 16 vCPUs (AMD EPYC, Intel Xeon).", "r²SCAN+rVV10 vibrations of the gas in the held film, in VASP, 10 runs (107 atoms): 586 to 1,710 s each on 16 vCPUs (AMD EPYC, Intel Xeon)."]}